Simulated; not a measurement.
{"formula": "BaPd(SeO3)2", "space_group": "C2/c", "property": "lattice thermal conductivity", "of": {"temperature_K": 600}, "method": {"name": "the phonons' Boltzmann equation with three-phonon, four-phonon and isotope scattering, and wave-like tunnelling between branches, on forces from r²SCAN", "program": "The DFT code, phono3py 4.13 and FourPhonon 1.3, with our own scripts for the force constants", "known_error": "In our tests near 300 K, some in PBEsol, crystals that were too anharmonic for this method or had imaginary modes came out at 0.3 to 4 times the measured value."}, "notes": ["The crystal is taken as perfectly ordered, and any mixing of its elements on one kind of site, as in a solid solution, would usually lower the conductivity, and greatly if their masses differ widely.", "An element's sites are numbered in the order in which the structure lists them.", "Wavevectors q are in the reciprocal axes of the conventional cell.", "The remaining notes are on the crystal's structure and ground state.", "In our tests on compounds of Rh, Ir, Pd, Pt or Au with oxygen or a halogen, the gap in r²SCAN was typically 30 to 50% narrower than HSE06's, which may itself be too wide."], "caution": "Some of these results are doubtful; see the notes after them.", "structure": {"cell": {"a": 8.332, "b": 5.212, "c": 15.933, "beta": 91.34}, "sites": [["Ba", "4e", 0, 0.034, 0.25], ["Pd", "4a", 0, 0, 0], ["Se", "8f", 0.1371, 0.4904, 0.0913], ["O", "8f", 0.0424, 0.217, 0.6023], ["O", "8f", 0.032, 0.2948, 0.4191], ["O", "8f", 0.1874, 0.4412, 0.1925]], "relaxed_in": "r²SCAN", "starting_structure": "a calculated one from the Materials Project"}, "values": {"conductivity_W_per_m_K": null}, "ground_state": {"method": "r²SCAN", "program": "dft", "energy_above_hull_meV_per_atom": 0, "magnetic_order": "none"}, "notes_on_the_results": {"notes": ["The conductivity isn't settled, since at 600 K the calculated widths of its phonons are on average 9.7% of their frequencies, and we trust this perturbation theory only up to 8%. Without four-phonon scattering, whose calculated rates are unsure once they are so high, the mean width would be 5.0%. The fitted force constants give no imaginary phonon.", "The solution itself came to 0.85 W/(m K), as a mean over directions. That and the figures below may be far off, and count as no values. In our tests, crystals that were too anharmonic mostly came out at 0.4 to 0.9 times their measured conductivities, but CuI at 4 times. The force constants were fitted to the forces in 70 randomly displaced supercells, with Born charges found by perturbation theory with r²SCAN.", "By direction, the solution came to 0.50 W/(m K) along a, 1.16 along b and 0.89 along c, and its principal values are 0.39, 1.01 and 1.16. The lowest lies 25° from a.", "The heat capacity is 2.22 MJ/(m³ K). In displacements as large as classical thermal motion's, the cubic forces are 24% of the harmonic ones. The strongest bonds set that figure, which says little of a loosely held atom. Over all the modes, most of which carry little heat, the phonons' widths are on average 9.7% of their frequencies, and would be 5.0% without four-phonon scattering. Four-phonon collisions make 42% of the scattering of those that carry the heat.", "Half of the heat is carried by phonons below 43 cm⁻¹, and nine tenths below 356, in a spectrum that reaches 843 and whose widest gap runs from 381 to 477. Half is carried by free paths of over 2.3 nm, in modes that hold 2.0% of the heat capacity. Half is carried by phonons that are faster than 1.7 km/s, and half by those that live longer than 1.3 ps. These medians follow whichever modes still carry the heat, so more scattering can raise them. Those figures are of the mean over directions. In the worst one, half of the heat is carried by modes that hold 0.64% of the heat capacity, and the carriers' velocities have a median component that way of 1.0 km/s, and their lifetimes a median of 2.0 ps. In the best, those are 3.0%, 1.6 km/s and 0.56 ps.", "By frequency, in steps of 100 cm⁻¹ from zero, the shares of the heat are 72, 10, 8, 2, 1 and 4%, with 5% above 600. By branch, counted from the lowest at each wavevector, the first 6 carry 17, 16, 11, 9, 5 and 4%, and the other 54 together 37%.", "These are the 8 modes with the largest shares of the heat on this mesh of 378 wavevectors, each with its number of equivalent wavevectors, its frequency, speed and lifetime, and their joint share: branch 3 at q = (1/7, 0, 0), ×2, 18 cm⁻¹, 3.4 km/s, 11 ps, 2.7%; branch 2 at q = (0, 0, 1/3), ×2, 19 cm⁻¹, 2.7 km/s, 10 ps, 2.3%; branch 2 at q = (1/7, 0, 0), ×2, 9 cm⁻¹, 1.7 km/s, 30 ps, 1.8%; branch 1 at q = (0, 0, 1/3), ×2, 12 cm⁻¹, 1.7 km/s, 18 ps, 1.7%; branch 4 at q = (0, 0, 1/3), ×2, 29 cm⁻¹, 3.9 km/s, 3.4 ps, 1.5%; branch 1 at q = (1/7, 0, 0), ×2, 7 cm⁻¹, 2.1 km/s, 16 ps, 1.5%; branch 2 at q = (1/7, 1/9, 0), ×4, 20 cm⁻¹, 2.7 km/s, 4.2 ps, 1.5%; branch 2 at q = (0, 1/9, 0), ×2, 21 cm⁻¹, 2.8 km/s, 5.9 ps, 1.3%. The modes nearest Γ also stand for the longer waves that the mesh misses, so their shares, and those of the lowest frequencies, depend on the mesh. The four-phonon rates are sampled at random, so the lifetime and share of a mode that is scattered mostly that way can be far off.", "It would be 45% higher without four-phonon scattering, the same with one isotope of each element, and the same by relaxation times, which treat every collision as resisting the flow. Tunnelling between modes gives 49% of it, or 0.42 W/(m K), which is left out of the shares of the heat above. Our own correction for the longest sound waves, which phono3py's mesh samples poorly, gives 5% of the conductivity. In grains of 100 nm, whose walls scatter every phonon, it is 0.82 W/(m K), or 96% as much. Of the heat in those grains, tunnelling aside, half is carried below 48 cm⁻¹ and nine tenths below 372, and the lowest three branches carry 41%. With the bulk crystal's tunnelling, the conductivity within such a grain is 0.47 W/(m K) along a, 1.14 along b and 0.84 along c. Tunnelling isn't calculated again for the mean values without four-phonon scattering, with one isotope of each element and in grains, but is held at 0.42 W/(m K).", "By the fitted force constants, the lowest optical mode at Γ is 32 cm⁻¹, moving the atoms mostly along a, with 48% of its kinetic energy on Ba, 28% on Se and 24% on O (13% on O3); and the lowest mode of the waves that double the cell, at q = (0, 0, 1/2), is 18 cm⁻¹, moving the atoms mostly along a, with 31% of its kinetic energy on Ba, 31% on Se, 20% on O and 18% on Pd. Under 40 cm⁻¹ the fit can be off by tens of cm⁻¹, and can hide a weak instability.", "At 600 K its phonons are strongly damped. Heat then also shifts their frequencies, which is left out, and can change the value by a third or more.", "A separate calculation of its harmonic spectrum, by frozen waves, found no imaginary mode at its own wavevectors."]}, "run_times": {"this_property": ["Drawing of randomly displaced supercells: 2 s on 4 vCPUs (AMD EPYC).", "r²SCAN single point, 70 runs: from 11 s (60 atoms, 8 k-points) to 51 s (100 atoms, 12 k-points) on 16 vCPUs (AMD EPYC), summing to 26 min.", "r²SCAN single point, 4 runs (60 atoms, 4 k-points): 28 to 31 s each on 4 vCPUs (AMD EPYC), summing to 2.0 min.", "r²SCAN DFPT permittivity and Born charges with their ground state (20 atoms, 48 k-points, further k-points of its own for the field's response): 30 s on 16 vCPUs (AMD EPYC).", "phono3py and FourPhonon, phonon Boltzmann transport with three-phonon scattering and randomly sampled four-phonon processes, after a fit of force constants to given forces (20 atoms, 378 three-phonon q-points): 7.4 min on 16 vCPUs (AMD EPYC).", "Together these used 9.2 vCPU-hours."]}}